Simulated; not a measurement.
{"material": "amorphous SiO₂/largely crystalline HfO₂ with an oxide layer of Sc, at 3.6×10¹⁴ cations/cm²", "family": "thinner and thicker dipole layers between amorphous silica and largely crystalline hafnia", "design": {"dopant": "Sc", "codopant": null, "share": 50, "cations": 4}, "added_cations_1e14_per_cm2": {"Sc": 3.63}, "method": "Learned potentials made this structure. NEP89 quenched the two films, and PET-MAD relaxed them, and then, with every mass set to 25 u, melted the middle of the stack at 5000 K, held it at 3200 K for 4.5 ps, cooled it to 1400 K in 9 ps and then to 100 K, and relaxed it. r²SCAN in our DFT code at 500 eV (PAW, Γ point, dipole correction) then relaxed it for up to 12 steps, towards 0.12 eV/Å. Atoms tagged 0 stayed where the potentials put them, and those tagged 2 moved as one body. The undoped stacks' and crystalline oxides' values were calculated beforehand in our DFT code, with the same PAW files. A threshold shift is the vacuum step of a blank, which is the same stack with a layer of HfO₂, less this stack's. The blank's layer has as many cations as this one. What HSE06 adds to the blank is taken from a blank with eight. No cell was tested for whether bonds still join the silica to the hafnia.", "check_against_measurements": {"summary": "At these doses this method failed its check, on La, Al and Y. With 4 cations their shifts from the blank were 0.165 V off (root mean square), where predicting no shift gives 0.166, and with 12 they were 0.37 V off, against 0.29. From the stack with no layer, which wasn't the check's zero, they were 0.05 and 0.20 V off. At both doses the three came out in the measured order, and differences between them were 0.04 and 0.31 V off, against 0.26 and 0.47 for predicting none. The measured values were interpolated or scaled from other doses. The other elements, and the gap, thickness and energy, are unchecked.", "properties": {}}, "limits": "There is no silicon channel, gate metal or fixed charge, and the layer was put at the interface by hand. The potentials have no explicit long-range electrostatics. PET-MAD's energies favour large dipoles more than r²SCAN's do, so it probably exaggerates differences between layers. The slab's free faces can set its gap. The melt's height is fixed by an assumed volume for each oxide, which the added thickness mostly repeats.", "zero_of_the_shifts": "The blank only adds HfO₂ to HfO₂, which should shift nothing, yet its vacuum step lies 0.21 ± 0.05 V from that of the stack with no layer, for an unknown cause. So the zero of these shifts is unsure by about that much, and those from the blank were mostly more negative than the measured ones. This layer's mean shift is negative from the blank and positive from the stack with no layer, so the calculation doesn't show which way it moves a threshold.", "cells": 128, "threshold_shift_V": {"mean": -0.007, "standard_error": 0.067}, "added_thickness_angstrom": {"mean": 1.052, "standard_error": 0.023}, "slab_gap_r2SCAN_plus_HSE06_opening_eV": {"mean": 5.075, "standard_error": 0.039}, "energy_per_cation_from_crystalline_oxide_eV": {"mean": 0.165, "standard_error": 0.061}, "single_cells_shifts_V": [0.57, -0.9, 0.04, 1.84, -0.04, -1.19, 0.15, 0.96, -0.61, -0.1, -0.38, 0.16, -0.85, -0.58, 0.13, -0.17, 0.03, -0.14, -0.04, 1.28, 0.16, 0.64, -0.43, 0.1, 0.11, 0.08, 0.22, 0.23, -0.85, -0.06, 0.95, 0.6, -0.55, -0.18, -0.27, 0.41, -0.02, 0.88, -0.07, -0.83, -0.32, -0.1, 0.4, -0.68, 0.35, 0.08, 0.48, 0.78, -0.88, 0.7, -1.77, -3.09, -0.16, -0.35, -0.52, -0.77, -0.07, 0.02, -0.05, 0.11, -0.12, 0.23, 0.5, 1.36, -0.5, -0.71, -0.92, 1.39, -0.1, 0.7, -0.28, -0.3, 1.0, 0.53, -0.29, -0.18, 0.64, -0.86, 0.21, -0.16, 0.81, 1.0, 0.58, 0.21, -1.67, 1.45, -0.92, -0.93, -0.74, -0.63, 1.93, 1.6, -0.1, 0.35, 0.05, 0.74, -0.5, -0.36, -0.89, 0.03, 0.15, 0.45, 0.36, 0.51, 1.03, -0.27, 0.44, -0.45, -0.12, 0.23, -0.13, -0.41, -0.28, 0.18, -0.71, 1.51, -0.2, -2.71, 0.84, -1.24, 0.02, -0.34, -0.26, 0.19, 0.01, -0.03, 0.32, 0.41], "report": "Means over 128 cells, each ± its standard error. Learned potentials melted, quenched and relaxed them, and r²SCAN relaxed their middles further.\nThreshold shift from the blank: −0.01 ± 0.07 V. Single cells scatter by 0.76 V, with quartiles of −0.36, −0.03 and +0.41 V.\nThat is a dipole of −0.01 ± 0.05 D for each added cation, counted positive where the hafnia's side is positive.\nFrom the stack with no layer, the shift would be +0.21 ± 0.07 V. At this dose that zero came nearer the measurements, on the three elements that were compared.\nFormal ionic charges on the same atoms, with no electronic screening, would give −0.00 ± 0.28 V from the blank.\nIn 4 of the cells, HSE06 at fixed atoms moves the shift by +0.02 ± 0.03 V. That isn't included.\nMeasured with Sc alone, in other stacks: −0.05 V for a whole film of its oxide, with fixed charge taken out (Adachi et al., ECS Transactions 11(4), 157, 2007).\nSc: effective coordination number 4.6, with Sc–O bonds of 2.06 Å. Of its oxygens, 45% also bind Si and 68% Hf. Its depths have a standard deviation of 1.6 Å.\nAgainst the stack with no layer, Si–O–Si bridges change by −1.7 ± 0.2 a cell, and oxygens on just one Si by +3.4 ± 0.4. Against the blank, whose HfO₂ itself opens about two bridges, they change by −0.1 ± 0.2 and +0.3 ± 0.4.\nThickness added to the stack with no layer: +1.05 ± 0.02 Å. The melt was held 1.09 Å taller, by an assumed 30.0 Å³ for each added cation with its oxygen, so this thickness mostly repeats an input.\nGap of the whole slab: 5.07 ± 0.04 eV, against 5.13 in the blank. It is r²SCAN's mean of 4.02 eV, plus the 1.05 eV that HSE06 adds in 4 of the cells.\nIn r²SCAN the highest filled state lies 95% on O, with 27% in the two unmelted outer layers. In r²SCAN the lowest empty state lies 44% on Hf, 39% on O, 15% on Sc, with 56% in the two unmelted outer layers. A state's shares are as our DFT code divides it among the atoms, and another division would give other shares.\nEnergy to take in a cation from Sc₂O₃ (space group 206, relaxed in r²SCAN in VASP): +0.17 ± 0.06 eV. It includes what the fast quench leaves in the glass.\nThe blank's layer has as many cations as this one. What HSE06 adds to the blank is taken from a blank with eight. No cell was tested for whether bonds still join the silica to the hafnia.\nr²SCAN's root mean square force on the melted atoms was 0.16 eV/Å before it relaxed them. The largest force left in a cell has a median of 0.10 eV/Å, and is at most 1.45.", "run_times": ["melt and quench of 2 cells with the learned potential PET-MAD, 64 runs (154 atoms): 1,883 to 4,346 s each on 4 vCPUs (AMD EPYC, Intel Xeon).", "r²SCAN relaxation in our DFT code, 128 runs (154 atoms): 101 to 874 s each on 16 vCPUs (AMD EPYC, Intel Xeon).", "HSE06 single point in our DFT code, 4 runs (154 atoms): 328 to 434 s each on 16 vCPUs (AMD EPYC)."]}